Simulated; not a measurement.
{"material": "amorphous SiO₂/largely crystalline HfO₂ with an oxide layer of 50% Dy and 50% Nd", "family": "dipole layers between amorphous silica and largely crystalline hafnia", "design": {"dopant": "Dy", "codopant": "Nd", "share": 50}, "added_cations_1e14_per_cm2": {"Dy": 3.63, "Nd": 3.63}, "method": "Learned potentials made this structure. NEP89 quenched the two films, and PET-MAD relaxed them, and then, with every mass set to 25 u, melted the middle of the stack at 5000 K, held it at 3200 K for 4.5 ps, cooled it to 1400 K in 9 ps and then to 100 K, and relaxed it. r²SCAN in our DFT code at 500 eV (PAW, Γ point, dipole correction) then relaxed it for up to 12 steps, towards 0.12 eV/Å. Atoms tagged 0 stayed where the potentials put them, and those tagged 2 moved as one body. The undoped stacks' and crystalline oxides' values were calculated beforehand in our DFT code, with the same PAW files. A threshold shift is the vacuum step of a blank, which is the same stack with a layer of HfO₂, less this stack's. The learned potential is poor for open 4f shells, so it melted Y in place of Dy, and only the DFT relaxation tells the two apart. There Dy is trivalent, with its 4f electrons held in the core, so their levels are left out of the gap. The learned potential is poor for open 4f shells, so it melted La in place of Nd, and only the DFT relaxation tells the two apart. There Nd is trivalent, with its 4f electrons held in the core, so their levels are left out of the gap.", "check_against_measurements": "This method missed its check: for six elements, differences between mean shifts were 0.32 V off, where 0.25 was allowed and predicting no change gives 0.44. That supports a large change's direction, and not its size. The other quantities are unchecked. Measured with Dy alone, in other stacks: about −0.25 V from a 1 nm cap, of which an unknown share reached the interface (Van Elshocht et al., Journal of Vacuum Science and Technology B 27, 209, 2009). No measured shift was compared for Nd.", "limits": "There is no silicon channel, gate metal or fixed charge, and the layer was put at the interface by hand. The potentials have no explicit long-range electrostatics. PET-MAD's energies favour large dipoles more than r²SCAN's do, so it probably exaggerates differences between layers. The slab's free faces can set its gap. The melt's height is fixed by an assumed volume for each oxide, which the added thickness mostly repeats.", "note": "This is one small glass. Its step scatters from glass to glass by 0.6 to 1.2 V, depending on the layer, so only the mean of many is a prediction. A state's shares are as our DFT code divides it among the atoms, and another division would give other shares.", "caution": "Some of these results are doubtful; see the notes after them.", "zero_of_the_shifts": "The blank only adds HfO₂ to HfO₂, which should shift nothing, yet its vacuum step lies 0.26 ± 0.05 V from that of the stack with no layer, for an unknown cause. So the zero of these shifts is unsure by about that much, and those from the blank were mostly more negative than the measured ones.", "threshold_shift_of_all_cells_V": {"mean": -0.592, "standard_error": 0.069, "cells": 128, "mean_from_the_stack_with_no_layer": -0.327}, "r2SCAN": {"vacuum_step_hafnia_less_silica_eV": -0.74, "slab_gap_eV": 4.159, "highest_filled_state_shares": {"O": 0.96, "Si": 0.0, "Hf": 0.04, "Dy": 0.0, "Nd": 0.0}, "lowest_empty_state_shares": {"O": 0.46, "Si": 0.0, "Hf": 0.44, "Dy": 0.09, "Nd": 0.01}, "threshold_shift_V": -0.882, "largest_force_left_eV_per_angstrom": 0.084, "dopants": {"Dy": {"effective_coordination_number": 5.77, "oxygen_bond_angstrom": 2.285, "share_of_its_oxygens_on_Si": 0.48, "share_of_its_oxygens_on_Hf": 0.57}, "Nd": {"effective_coordination_number": 5.46, "oxygen_bond_angstrom": 2.415, "share_of_its_oxygens_on_Si": 0.44, "share_of_its_oxygens_on_Hf": 0.56}}, "Si_O_Si_bridges": 42, "oxygens_on_one_Si": 12, "O_O_bonds": 0}, "structure_from_the_learned_potentials": {"cell_angstrom": [10.5, 10.5, 29.0], "elements": "O Si O Si O O O Si Si Si Si O O O O O O O Si O O O O O O O O Si Si O O O Si Si Si Si O O O O O Si O Si Si O O Si O O O Si Si Si O O Si O O O O O O O O O O Si Si O O Si O O O O Hf O Hf O Hf O O O O O O O Hf O O O O Hf O Hf Hf Hf Hf Hf O O O O O O O O Hf Hf O O O O O O O O Hf Hf O O Hf O Hf O O Hf O Hf O Hf O O Hf O Hf O Hf Hf O Hf O O O O O O O Dy O Dy O O Dy Nd Dy Nd O O Nd O Nd O", "tags": "11100011011101111000110011011101001011001111000111100000000100000100000112211211111112122112122122112222121111211122211212222222211211212212112211111111111111111111", "positions_angstrom": [[0.524, 4.626, 11.963], [4.022, 0.641, 11.769], [10.321, 2.776, 10.298], [8.991, 2.382, 6.34], [5.299, 9.043, 7.239], [9.316, 6.219, 5.254], [3.647, 1.24, 13.216], [9.756, 1.468, 11.098], [4.609, 7.704, 7.822], [5.442, 5.516, 10.43], [6.207, 2.844, 11.268], [1.805, 9.68, 9.544], [9.418, 9.768, 7.601], [8.603, 0.908, 10.073], [6.951, 5.6, 9.787], [4.204, 9.527, 11.531], [4.223, 5.441, 9.354], [3.86, 3.095, 8.127], [1.38, 1.75, 6.699], [6.755, 5.609, 5.246], [8.86, 8.94, 13.306], [4.913, 8.035, 9.434], [10.026, 8.776, 5.253], [5.055, 3.831, 5.988], [5.164, 4.095, 11.203], [6.826, 2.718, 9.796], [8.08, 2.36, 7.694], [5.185, 8.284, 11.041], [0.327, 4.331, 10.377], [0.016, 0.026, 17.652], [10.437, 7.407, 7.452], [5.463, 1.401, 11.524], [5.292, 5.45, 5.92], [2.692, 6.386, 6.271], [2.509, 0.601, 9.296], [8.342, 5.941, 8.88], [6.598, 8.692, 11.782], [9.672, 5.317, 9.68], [0.071, 2.704, 6.612], [8.96, 0.892, 5.635], [1.859, 4.3, 9.702], [0.785, 9.295, 10.748], [3.628, 0.344, 16.009], [9.154, 9.624, 17.843], [9.948, 10.167, 6.103], [8.339, 5.241, 7.439], [8.464, 3.611, 5.421], [7.569, 1.524, 8.984], [6.743, 7.827, 14.451], [9.478, 8.076, 18.366], [2.361, 8.18, 15.274], [4.161, 2.634, 6.605], [5.199, 0.071, 7.754], [8.218, 5.172, 5.82], [0.951, 0.298, 6.101], [2.693, 2.35, 5.933], [10.4, 7.28, 5.821], [2.547, 5.174, 7.364], [3.906, 0.121, 8.732], [10.11, 8.544, 9.945], [8.208, 7.57, 8.72], [5.4, 6.366, 7.287], [3.919, 6.022, 5.237], [6.625, 0.3, 8.462], [1.715, 1.569, 8.262], [2.893, 1.296, 10.744], [4.995, 1.237, 6.628], [9.597, 8.398, 8.451], [3.162, 4.442, 8.692], [3.12, 7.67, 7.165], [1.366, 6.71, 5.419], [7.221, 8.877, 13.299], [7.483, 4.767, 15.459], [1.765, 9.707, 23.759], [1.766, 6.209, 23.763], [8.39, 9.534, 16.407], [4.699, 4.559, 16.012], [1.763, 2.707, 23.76], [6.719, 0.94, 19.553], [4.454, 3.796, 14.156], [1.806, 9.924, 16.29], [0.159, 6.254, 20.146], [0.402, 2.795, 19.893], [5.816, 6.292, 20.101], [9.733, 3.785, 17.195], [4.17, 4.46, 21.75], [6.495, 7.957, 18.18], [9.419, 4.465, 21.749], [2.916, 7.958, 23.335], [2.908, 7.062, 19.183], [9.817, 6.328, 14.632], [9.423, 7.957, 21.75], [2.589, 5.236, 15.638], [2.912, 0.958, 23.332], [6.691, 0.96, 21.946], [2.775, 6.918, 16.849], [0.33, 9.707, 22.23], [5.58, 6.209, 22.234], [4.755, 8.007, 19.342], [7.639, 3.24, 16.778], [9.416, 0.964, 21.747], [1.445, 4.46, 21.945], [9.456, 9.711, 23.698], [9.454, 2.712, 23.699], [3.443, 3.574, 17.26], [9.458, 6.209, 23.705], [5.65, 2.657, 20.127], [1.649, 1.803, 17.193], [1.077, 7.843, 19.393], [1.1, 1.027, 19.164], [6.695, 4.461, 21.944], [0.731, 9.7, 20.091], [4.706, 6.54, 16.393], [1.122, 5.333, 17.891], [4.166, 0.959, 21.749], [7.017, 6.209, 23.763], [4.207, 9.71, 23.707], [3.013, 0.802, 19.068], [6.555, 4.386, 19.545], [8.162, 0.96, 23.331], [1.329, 8.322, 17.483], [4.207, 6.207, 23.703], [8.166, 7.958, 23.334], [1.45, 7.959, 21.944], [2.912, 4.457, 23.334], [7.014, 2.711, 23.761], [6.697, 7.958, 21.945], [5.576, 2.71, 22.233], [7.016, 9.708, 23.76], [10.147, 4.541, 19.118], [5.712, 0.644, 17.926], [5.578, 9.708, 22.234], [5.662, 2.563, 16.183], [5.701, 9.639, 20.159], [0.327, 2.71, 22.23], [8.299, 5.428, 19.21], [8.164, 4.46, 23.333], [1.441, 0.958, 21.943], [3.944, 1.618, 17.492], [0.329, 6.21, 22.234], [7.761, 2.674, 18.785], [1.374, 3.774, 16.545], [4.172, 7.965, 21.752], [4.204, 2.709, 23.702], [6.097, 4.536, 17.682], [6.776, 10.36, 13.948], [8.283, 10.214, 19.089], [1.298, 8.38, 11.93], [0.862, 3.331, 14.639], [7.911, 7.6, 19.854], [7.073, 3.096, 12.593], [0.522, 8.006, 13.845], [0.54, 10.042, 14.825], [8.152, 2.171, 15.183], [5.815, 1.955, 14.086], [2.51, 3.467, 13.063], [9.076, 0.382, 14.416], [8.203, 6.832, 16.086], [9.428, 1.816, 12.642], [0.305, 0.254, 11.272], [5.642, 9.177, 16.262], [5.058, 6.699, 11.5], [9.199, 4.062, 13.71], [3.936, 8.708, 17.644]]}, "structure_after_r2SCAN": {"cell_angstrom": [10.5, 10.5, 29.0], "elements": "O Si O Si O O O Si Si Si Si O O O O O O O Si O O O O O O O O Si Si O O O Si Si Si Si O O O O O Si O Si Si O O Si O O O Si Si Si O O Si O O O O O O O O O O Si Si O O Si O O O O Hf O Hf O Hf O O O O O O O Hf O O O O Hf O Hf Hf Hf Hf Hf O O O O O O O O Hf Hf O O O O O O O O Hf Hf O O Hf O Hf O O Hf O Hf O Hf O O Hf O Hf O Hf Hf O Hf O O O O O O O Dy O Dy O O Dy Nd Dy Nd O O Nd O Nd O", "tags": "11100011011101111000110011011101001011001111000111100000000100000100000112211211111112122112122122112222121111211122211212222222211211212212112211111111111111111111", "positions_angstrom": [[0.511, 4.564, 11.953], [3.965, 0.613, 11.729], [10.316, 2.739, 10.276], [8.991, 2.382, 6.34], [5.299, 9.043, 7.239], [9.316, 6.219, 5.254], [3.556, 1.178, 13.166], [9.76, 1.405, 11.042], [4.609, 7.704, 7.822], [5.427, 5.511, 10.409], [6.172, 2.835, 11.22], [1.786, 9.654, 9.454], [9.418, 9.768, 7.601], [8.634, 0.848, 9.999], [6.945, 5.602, 9.782], [4.184, 9.505, 11.51], [4.208, 5.462, 9.334], [3.86, 3.095, 8.127], [1.38, 1.75, 6.699], [6.755, 5.609, 5.246], [8.797, 8.817, 13.171], [4.87, 8.025, 9.412], [10.026, 8.776, 5.253], [5.055, 3.831, 5.988], [5.14, 4.078, 11.131], [6.832, 2.686, 9.776], [8.08, 2.36, 7.694], [5.142, 8.259, 11.002], [0.324, 4.296, 10.363], [-0.174, -0.253, 17.409], [10.437, 7.407, 7.452], [5.4, 1.402, 11.489], [5.292, 5.45, 5.92], [2.692, 6.386, 6.271], [2.494, 0.579, 9.266], [8.342, 5.941, 8.88], [6.595, 8.64, 11.639], [9.665, 5.292, 9.676], [0.071, 2.704, 6.612], [8.96, 0.892, 5.635], [1.849, 4.279, 9.681], [0.816, 9.26, 10.691], [3.556, 0.095, 15.78], [8.976, 9.338, 17.578], [9.948, 10.167, 6.103], [8.339, 5.241, 7.439], [8.464, 3.611, 5.421], [7.58, 1.504, 8.967], [6.649, 7.669, 14.271], [9.246, 7.747, 18.004], [2.228, 7.9, 14.987], [4.161, 2.634, 6.605], [5.199, 0.071, 7.754], [8.218, 5.172, 5.82], [0.951, 0.298, 6.101], [2.693, 2.35, 5.933], [10.4, 7.28, 5.821], [2.547, 5.174, 7.364], [3.906, 0.121, 8.732], [10.095, 8.533, 9.943], [8.208, 7.57, 8.72], [5.4, 6.366, 7.287], [3.919, 6.022, 5.237], [6.625, 0.3, 8.462], [1.715, 1.569, 8.262], [2.85, 1.275, 10.707], [4.995, 1.237, 6.628], [9.597, 8.398, 8.451], [3.162, 4.442, 8.692], [3.12, 7.67, 7.165], [1.366, 6.71, 5.419], [7.165, 8.76, 13.172], [7.462, 4.58, 15.337], [1.468, 9.369, 23.413], [1.47, 5.871, 23.417], [8.198, 9.324, 16.153], [4.506, 4.282, 15.849], [1.467, 2.368, 23.414], [6.559, 0.62, 19.292], [4.438, 3.657, 13.966], [1.739, 9.65, 16.103], [-0.094, 5.926, 19.826], [0.188, 2.448, 19.612], [5.591, 5.993, 19.758], [9.589, 3.383, 16.974], [3.874, 4.121, 21.404], [6.289, 7.679, 17.783], [9.123, 4.126, 21.402], [2.619, 7.619, 22.989], [2.696, 6.749, 18.827], [9.718, 6.143, 14.436], [9.127, 7.618, 21.404], [2.391, 4.858, 15.345], [2.616, 0.619, 22.986], [6.394, 0.621, 21.6], [2.53, 6.607, 16.52], [0.033, 9.369, 21.884], [5.284, 5.87, 21.888], [4.533, 7.701, 18.916], [7.498, 3.028, 16.594], [9.12, 0.625, 21.401], [1.148, 4.121, 21.599], [9.16, 9.373, 23.352], [9.158, 2.373, 23.353], [3.243, 3.267, 17.07], [9.161, 5.87, 23.359], [5.382, 2.313, 19.76], [1.518, 1.44, 16.958], [0.854, 7.485, 19.064], [0.937, 0.683, 18.934], [6.398, 4.122, 21.598], [0.494, 9.338, 19.766], [4.464, 6.246, 16.224], [0.875, 5.035, 17.618], [3.87, 0.62, 21.403], [6.721, 5.87, 23.416], [3.911, 9.372, 23.361], [2.842, 0.386, 18.782], [6.344, 4.078, 19.294], [7.865, 0.621, 22.985], [1.101, 8.014, 17.17], [3.911, 5.868, 23.357], [7.87, 7.62, 22.988], [1.153, 7.62, 21.598], [2.616, 4.118, 22.988], [6.717, 2.372, 23.415], [6.401, 7.619, 21.599], [5.28, 2.372, 21.887], [6.719, 9.369, 23.414], [9.897, 4.2, 18.864], [5.617, 0.323, 17.632], [5.281, 9.369, 21.888], [5.507, 2.323, 16.025], [5.495, 9.289, 19.814], [0.031, 2.371, 21.884], [8.075, 5.139, 18.862], [7.868, 4.121, 22.987], [1.145, 0.62, 21.597], [3.828, 1.326, 17.298], [0.033, 5.872, 21.888], [7.604, 2.408, 18.61], [1.193, 3.42, 16.378], [3.876, 7.626, 21.406], [3.907, 2.37, 23.356], [5.902, 4.273, 17.451], [6.68, 10.208, 13.832], [8.092, 9.849, 18.849], [1.374, 8.304, 11.81], [0.646, 2.988, 14.501], [7.638, 7.32, 19.506], [7.059, 3.08, 12.522], [0.414, 7.822, 13.629], [0.484, 9.831, 14.635], [7.971, 1.983, 14.988], [5.793, 1.819, 13.941], [2.381, 3.348, 13.084], [9.042, 0.235, 14.299], [8.095, 6.683, 15.857], [9.343, 1.7, 12.56], [0.342, 0.218, 11.232], [5.493, 9.008, 15.986], [5.016, 6.684, 11.477], [9.101, 3.899, 13.644], [3.676, 8.474, 17.291]]}, "notes_on_the_results": {"known_limit": "Where our DFT code holds a lanthanide's 4f shell in the core, it uses pslibrary's PAW files with an added f projector. That projector was set by agreement with VASP, so a repeat in VASP isn't wholly independent. "}, "run_times": ["melt and quench of 2 cells with the learned potential PET-MAD, 64 runs (164 atoms): 3,372 to 6,911 s each on 4 vCPUs (AMD EPYC).", "r²SCAN relaxation in our DFT code, 128 runs (164 atoms): 130 to 1,704 s each on 16 vCPUs (AMD EPYC, Intel Xeon).", "HSE06 single point in our DFT code, 4 runs (164 atoms): 450 to 790 s each on 16 vCPUs (AMD EPYC)."]}